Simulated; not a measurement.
{"material": "amorphous Y₀.₈Pr₀.₂O₁.₅ on Si", "family": "amorphous insulators on silicon, germanium and other cubic channels", "design": {"channel": "Si", "host": "Y", "guest": "Pr", "share": 0.2, "nitrogen": 0}, "what": "one cell of amorphous Y₀.₈Pr₀.₂O₁.₅", "formula": "Pr8Y32O60", "method": "Quenched from the melt with the learned potential PET-MAD, which also gave the vibrations, and relaxed with its cell in r²SCAN (our DFT code). The gap with vibrations is from one snapshot, so its difference from the gap at rest is noisy. A gap is at Γ. It passes over one filled level for every 20 anions, and up to as many empty ones that are spread over fewer than ten atoms. The optical permittivity is from r²SCAN in VASP.", "check_against_measurements": {"summary": "This method failed its check, against internal photoemission from one group on 12 channels and photoemission from seven groups on silicon. Between channels, a change in the insulator's conduction edge over the channel's valence edge was 0.68 eV off (root mean square), where 0.5 was allowed and predicting no change gives 0.70. A change of insulator was 0.69 eV off for electrons, against 0.64, and 0.87 for holes, against 0.92. Without silica, both were about twice as far off as predicting no change. Against internal photoemission, the conduction edges of insulators other than silica lay 0.5 eV too low on silicon, on average, and 0.5 eV too high on germanium. Barriers for holes were 0.7 eV too high on average, and Al₂O₃'s and HfO₂'s on silicon 0.9 to 2.3 eV too high. Nine of the alloy channels weren't compared, SiGe among them. The channel's gap, which the barrier for electrons subtracts, is unchecked, as are the density, the permittivity and the bonds.", "properties": {}}, "known_limit": "Where our DFT code holds a lanthanide's 4f shell in the core, it uses pslibrary's PAW files with an added f projector. That projector was set by agreement with VASP, so a repeat in VASP isn't wholly independent.", "caveats": ["The learned potential treated Pr as La. DFT has Pr with its 4f shell in the core, so the edges leave out any 4f levels.", "By our own rule, a cell is partly crystallised if its cations' strongest Bragg peak is over half a perfect crystal's. Glassy ones have 0.15 to 0.4 of it, and some lie between.", "The hybrid's gaps of these glasses can miss those of real films by about 2 eV either way. Silica's is 9.9 eV against a measured 8.9 (Afanas'ev and Stesmans, 2000)."], "quench_ps": 13.8, "partly_crystallised": false, "density_g_cm3": 5.075, "optical_permittivity_zz": 3.783, "gap_ev": {"r2scan": 3.687, "hse06": 4.671, "dielectric_dependent_pbe0": 5.532, "dielectric_dependent_pbe0_with_vibrations": 5.226}, "cations": {"Pr": {"anions_around": 6.125, "median_bond_angstrom": 2.439}, "Y": {"anions_around": 5.844, "median_bond_angstrom": 2.267}}, "largest_force_left_ev_angstrom": 0.023, "structure_from_learned_potential": {"lattice_angstrom": [[11.771, 0.0, 0.0], [0.0, 11.771, 0.0], [0.0, 0.0, 11.771]], "sites_fractional": [["Pr", 0.3417, 0.1638, 0.3247], ["Y", 0.3768, 0.0196, 0.5706], ["Pr", 0.8843, 0.1052, 0.5199], ["Y", 0.445, 0.0338, 0.0523], ["Y", 0.2938, 0.5559, 0.3226], ["O", 0.4737, 0.0896, 0.7145], ["O", 0.0678, 0.0406, 0.0859], ["Y", 0.6846, 0.2315, 0.007], ["O", 0.4872, 0.0537, 0.2354], ["O", 0.0752, 0.898, 0.8666], ["O", 0.7151, 0.0259, 0.6383], ["O", 0.9745, 0.0784, 0.6976], ["O", 0.8795, 0.3176, 0.3288], ["Y", 0.6075, 0.1858, 0.6062], ["O", 0.4797, 0.7691, 0.1244], ["O", 0.0762, 0.8261, 0.2768], ["O", 0.4572, 0.3636, 0.719], ["O", 0.9223, 0.5058, 0.0751], ["Y", 0.6375, 0.9043, 0.5077], ["O", 0.747, 0.8588, 0.8602], ["Y", 0.169, 0.849, 0.4312], ["O", 0.7845, 0.2584, 0.6294], ["Pr", 0.1418, 0.2262, 0.6635], ["O", 0.3067, 0.2063, 0.1344], ["Y", 0.1822, 0.1704, 0.0087], ["O", 0.4742, 0.8535, 0.5966], ["Y", 0.2904, 0.9038, 0.8419], ["Y", 0.5926, 0.6591, 0.2443], ["O", 0.8753, 0.5637, 0.8447], ["O", 0.3118, 0.0689, 0.9146], ["O", 0.5954, 0.8333, 0.3291], ["O", 0.9244, 0.5045, 0.5633], ["O", 0.6605, 0.1572, 0.8293], ["Y", 0.4133, 0.8761, 0.2811], ["O", 0.7734, 0.993, 0.4001], ["Y", 0.8498, 0.1774, 0.7974], ["Y", 0.0541, 0.7101, 0.8964], ["Y", 0.9947, 0.4158, 0.9287], ["O", 0.2947, 0.9803, 0.3994], ["O", 0.4986, 0.2147, 0.9979], ["Y", 0.8253, 0.424, 0.7115], ["O", 0.177, 0.7298, 0.5818], ["O", 0.3549, 0.3622, 0.3279], ["O", 0.047, 0.2229, 0.4961], ["O", 0.1108, 0.5138, 0.355], ["Y", 0.7793, 0.6116, 0.4861], ["Y", 0.9029, 0.8673, 0.3403], ["Y", 0.28, 0.4636, 0.7979], ["O", 0.8552, 0.1343, 0.9811], ["O", 0.0032, 0.9299, 0.4911], ["Y", 0.4, 0.3729, 0.5206], ["O", 0.7835, 0.3574, 0.8951], ["O", 0.2076, 0.6369, 0.1615], ["Y", 0.368, 0.7022, 0.5704], ["O", 0.637, 0.9797, 0.0502], ["O", 0.6384, 0.3993, 0.1043], ["O", 0.2257, 0.9584, 0.6716], ["O", 0.3192, 0.7434, 0.3785], ["O", 0.1176, 0.5429, 0.8338], ["Y", 0.4183, 0.2151, 0.8322], ["Y", 0.6732, 0.0129, 0.2353], ["Y", 0.6121, 0.7953, 0.9941], ["O", 0.6395, 0.6378, 0.8841], ["O", 0.3106, 0.934, 0.1369], ["O", 0.8815, 0.688, 0.3536], ["O", 0.9872, 0.7677, 0.0555], ["Pr", 0.8862, 0.9378, 0.9982], ["Y", 0.6139, 0.9845, 0.7943], ["Y", 0.1444, 0.8709, 0.1092], ["Y", 0.3497, 0.6539, 0.0511], ["O", 0.2323, 0.7615, 0.9508], ["O", 0.0474, 0.2886, 0.0512], ["O", 0.3115, 0.2023, 0.542], ["O", 0.857, 0.9695, 0.1872], ["O", 0.4377, 0.5545, 0.1964], ["O", 0.1919, 0.43, 0.6266], ["O", 0.5344, 0.0645, 0.4803], ["O", 0.7463, 0.7652, 0.5782], ["O", 0.5691, 0.3092, 0.4719], ["Y", 0.7818, 0.7058, 0.7549], ["Pr", 0.0092, 0.6184, 0.2099], ["Pr", 0.432, 0.3736, 0.1135], ["Y", 0.0464, 0.9052, 0.6817], ["O", 0.4744, 0.8943, 0.8949], ["O", 0.7094, 0.6803, 0.1084], ["O", 0.3946, 0.4919, 0.9514], ["O", 0.3866, 0.611, 0.732], ["O", 0.9797, 0.3169, 0.7683], ["O", 0.6756, 0.5373, 0.3575], ["Y", 0.7528, 0.528, 0.0059], ["Pr", 0.9316, 0.1792, 0.1673], ["O", 0.3982, 0.5494, 0.481], ["Pr", 0.684, 0.3483, 0.3129], ["Y", 0.078, 0.5865, 0.6417], ["Y", 0.0081, 0.3889, 0.4351], ["Y", 0.54, 0.5293, 0.7743], ["O", 0.974, 0.7333, 0.7221], ["O", 0.6922, 0.5456, 0.6639], ["O", 0.7273, 0.1864, 0.1897], ["O", 0.2407, 0.2853, 0.8495]]}, "structure_after_r2scan": {"lattice_angstrom": [[11.785, -0.099, 0.282], [-0.099, 11.646, 0.003], [0.282, 0.003, 11.768]], "sites_fractional": [["Pr", 0.3167, 0.1598, 0.3142], ["Y", 0.3802, 0.0267, 0.5667], ["Pr", 0.89, 0.1023, 0.5177], ["Y", 0.4429, 0.0294, 0.0584], ["Y", 0.292, 0.5516, 0.3162], ["O", 0.4745, 0.0787, 0.722], ["O", 0.0645, 0.041, 0.0874], ["Y", 0.6835, 0.2261, 0.0087], ["O", 0.4817, 0.0631, 0.2415], ["O", 0.0538, 0.9015, 0.8696], ["O", 0.7201, 0.0224, 0.642], ["O", 0.9814, 0.0824, 0.6922], ["O", 0.8763, 0.306, 0.334], ["Y", 0.6165, 0.1878, 0.6128], ["O", 0.4717, 0.7821, 0.1274], ["O", 0.075, 0.8237, 0.2738], ["O", 0.4613, 0.3594, 0.7159], ["O", 0.9157, 0.5087, 0.0776], ["Y", 0.6369, 0.9033, 0.5131], ["O", 0.7532, 0.8608, 0.8647], ["Y", 0.1634, 0.8427, 0.4274], ["O", 0.796, 0.2568, 0.6269], ["Pr", 0.1453, 0.2215, 0.6552], ["O", 0.2916, 0.2189, 0.1299], ["Y", 0.1778, 0.1717, 0.0034], ["O", 0.4606, 0.8523, 0.5924], ["Y", 0.3155, 0.9069, 0.8274], ["Y", 0.5824, 0.6587, 0.2513], ["O", 0.8735, 0.5648, 0.8457], ["O", 0.3144, 0.0597, 0.9245], ["O", 0.591, 0.8357, 0.3334], ["O", 0.9237, 0.506, 0.5646], ["O", 0.6625, 0.1671, 0.8242], ["Y", 0.4108, 0.8791, 0.2883], ["O", 0.7743, 0.9928, 0.4018], ["Y", 0.8577, 0.1792, 0.7962], ["Y", 0.0555, 0.7142, 0.8973], ["Y", 0.9886, 0.4168, 0.9293], ["O", 0.2915, 0.9767, 0.4101], ["O", 0.4971, 0.2101, 0.9981], ["Y", 0.8241, 0.4236, 0.7152], ["O", 0.1759, 0.7332, 0.5863], ["O", 0.3771, 0.3538, 0.3195], ["O", 0.0575, 0.2191, 0.4821], ["O", 0.1099, 0.5031, 0.3454], ["Y", 0.7744, 0.6061, 0.4887], ["Y", 0.901, 0.8652, 0.3388], ["Y", 0.2773, 0.458, 0.7913], ["O", 0.8544, 0.1309, 0.977], ["O", 0.0012, 0.9267, 0.4911], ["Y", 0.414, 0.3706, 0.5112], ["O", 0.7892, 0.3561, 0.9013], ["O", 0.2086, 0.6355, 0.1546], ["Y", 0.3631, 0.6962, 0.5643], ["O", 0.6351, 0.9872, 0.0521], ["O", 0.635, 0.3957, 0.1075], ["O", 0.2251, 0.9838, 0.681], ["O", 0.3135, 0.7368, 0.3742], ["O", 0.1189, 0.5443, 0.8362], ["Y", 0.4197, 0.2122, 0.8341], ["Y", 0.6691, 0.0147, 0.243], ["Y", 0.6151, 0.7981, 0.0002], ["O", 0.6367, 0.6386, 0.8896], ["O", 0.3, 0.9511, 0.162], ["O", 0.8853, 0.6832, 0.3569], ["O", 0.9899, 0.7643, 0.0606], ["Pr", 0.8898, 0.935, 0.9984], ["Y", 0.6244, 0.9888, 0.803], ["Y", 0.1476, 0.8755, 0.1055], ["Y", 0.3516, 0.6573, 0.0436], ["O", 0.2367, 0.7766, 0.9463], ["O", 0.0422, 0.2889, 0.0458], ["O", 0.3168, 0.2046, 0.5315], ["O", 0.852, 0.9692, 0.189], ["O", 0.4337, 0.5601, 0.1856], ["O", 0.194, 0.4316, 0.6258], ["O", 0.5477, 0.0665, 0.4875], ["O", 0.741, 0.7618, 0.58], ["O", 0.5861, 0.314, 0.48], ["Y", 0.7838, 0.7065, 0.7559], ["Pr", 0.0112, 0.6177, 0.2088], ["Pr", 0.4326, 0.3724, 0.1116], ["Y", 0.0515, 0.9089, 0.6841], ["O", 0.4834, 0.8889, 0.8968], ["O", 0.7022, 0.6825, 0.1133], ["O", 0.3959, 0.4892, 0.9433], ["O", 0.3869, 0.6078, 0.7256], ["O", 0.9839, 0.3227, 0.763], ["O", 0.6733, 0.5415, 0.3555], ["Y", 0.7497, 0.5299, 0.0099], ["Pr", 0.9252, 0.1757, 0.1657], ["O", 0.4018, 0.548, 0.4657], ["Pr", 0.6847, 0.348, 0.3104], ["Y", 0.0743, 0.5831, 0.6476], ["Y", 0.0025, 0.3838, 0.4352], ["Y", 0.5347, 0.5293, 0.7816], ["O", 0.9752, 0.7333, 0.7236], ["O", 0.6934, 0.5425, 0.6705], ["O", 0.7249, 0.187, 0.1892], ["O", 0.2408, 0.2745, 0.8387]]}, "run_times": ["r²SCAN and HSE06 on the channel's crystal in our DFT code (8 atoms): 26 s on 16 vCPUs (Intel Xeon).", "melt, quench and vibrations of the glass with PET-MAD, 6 runs (100 atoms): 2,038 to 2,684 s each on 4 vCPUs (AMD EPYC).", "r²SCAN relaxation of the glass in our DFT code, 6 runs (100 atoms): 202 to 702 s each on 16 vCPUs (AMD EPYC).", "levels of the glass in our DFT code, once with HSE06 and twice with dielectric-dependent PBE0, 6 runs (100 atoms): 234 to 413 s each on 16 vCPUs (AMD EPYC, Intel Xeon).", "melt and quench of the insulator on the channel with PET-MAD, 10 runs (214 atoms): 540 to 1,103 s each on 16 vCPUs (AMD EPYC, Intel Xeon).", "r²SCAN relaxation of the stack in our DFT code, 10 runs (214 atoms): 130 to 436 s each on 16 vCPUs (AMD EPYC, Intel Xeon)."]}